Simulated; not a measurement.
{"formula": "Ba2AcNpO6", "space_group": "P2_1/c", "property": "Bader charges", "method": {"name": "r²SCAN+U (U = 1 eV on Np), with Bader's analysis of the density", "program": "our DFT code", "known_error": "In our tests on over 100 crystals, our DFT code's and VASP's mean charges of an element differed by 0.01 e in the median, and by about 0.3 e at most, in perchlorates, where our DFT code's match a calculation with all the electrons."}, "notes": ["A Bader charge is not an oxidation state: in a salt it's usually smaller, and in an alloy it also counts how the atoms share the space.", "Our own script averages the atoms' charges, and gives any maximum of the density on a bond between two like atoms of a non-metal or metalloid to those atoms.", "The values leave out spin–orbit coupling.", "The remaining notes are on the crystal's structure and ground state.", "The ground state's moments on neptunium are the spins alone, without the orbital moments that spin–orbit coupling brings. The real moments on neptunium, and their order, may be quite different, or they may vanish.", "With spin–orbit coupling a gap in r²SCAN+U is usually too narrow, so it needn't be nearer the real one than the gap without.", "r²SCAN+U can choose the wrong magnetic order, or give one to a crystal that really has none."], "caution": "The crystal's structure or ground state is in some doubt; see the notes after the results.", "values": {"mean_charges_e": {"Ba": 1.57, "Ac": 2.24, "Np": 2.66, "O": -1.34}, "mean_basin_volumes_Å3": {"Ba": 24.7, "Ac": 21.5, "Np": 15.1, "O": 15.9}}, "structure": {"cell": {"a": 6.328, "b": 6.379, "c": 10.93, "beta": 124.83}, "sites": [["Ba", "4e", 0.2569, 0.0344, 0.7494], ["Ac", "2a", 0, 0, 0], ["Np", "2d", 0.5, 0, 0.5], ["O", "4e", 0.1735, 0.0347, 0.2685], ["O", "4e", 0.2718, 0.6888, 0.0444], ["O", "4e", 0.3642, 0.227, 0.0539]], "relaxed_in": "r²SCAN+U (U = 1 eV on Np)", "starting_structure": "a calculated one from the Alexandria database"}, "ground_state": {"method": "r²SCAN+U", "program": "our DFT code", "energy_above_hull_meV_per_atom": 7, "magnetic_order": "antiferromagnetic"}, "notes_on_the_results": {"notes": ["The remaining notes are on the crystal's structure and ground state.", "The ground state's band edges weren't searched for again with spin–orbit coupling, so its gap with that may be too wide."]}, "run_times": {"this_property": ["Our DFT code, r²SCAN+U single point with Bader charges (40 atoms, 54 k-points, spin-polarised): 3.1 min on 16 vCPUs (Intel Xeon)."]}}